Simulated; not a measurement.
{"formula": "SrCrSeO6", "space_group": "C2", "property": "magnetocrystalline anisotropy and orbital moments", "method": {"name": "r²SCAN with spin–orbit coupling, in the projected form, by second variation", "program": "dft", "known_error": "Our tests hardly cover such a crystal, and so don't give its error. r²SCAN has no unique form for spins that can tilt. On 60 random magnets with small cells, in the DFT code but with older PAW data and coarser k-meshes, the spin–orbit part in its multicollinear form, which we trust less, differed from the projected form's by a median of 21%, and had the other sign for 6. In the projected form, second variation came within 10% of self-consistent runs for 56 of the 58 of those that had both."}, "notes": ["These values belong to the calculated collinear order, which may well not be the real one, and another order would have others.", "In the calculated order, spins are opposed in half of the Cr–Cr pairs at 4.91 Å and in all at 5.02 Å. The real crystal's pattern can be another.", "The anisotropy is for 0 K, and includes the dipolar energy. We haven't tested the orbital moments against measurements.", "An element's sites are numbered as they come in the structure.", "The remaining notes are on the crystal's structure and ground state.", "r²SCAN can choose the wrong magnetic order, or give one to a crystal that really has none."], "caution": "Some of these results are doubtful; see the notes after them.", "structure": {"cell": {"a": 5.018, "b": 8.44, "c": 5.384, "beta": 91.48}, "sites": [["Sr", "2a", 0, 0, 0], ["Cr", "2b", 0, 0.6734, 0.5], ["Se", "2b", 0, 0.33, 0.5], ["O", "4c", 0.1173, 0.4889, 0.6909], ["O", "4c", 0.1805, 0.1914, 0.6916], ["O", "4c", 0.2051, 0.8041, 0.6961]], "relaxed_in": "r²SCAN", "starting_structure": "a calculated one from the Alexandria database"}, "values": {"anisotropy_constant_MJ_per_m3": 0.027, "anisotropy_energy_meV_per_magnetic_atom": 0.019, "easy_axis": "[0.36 0.11 1]", "hard_axis": "[1 0 −0.29]", "direction_is_clear_of_the_known_error": false, "orbital_moments_μB": {"spins along [0.36 0.11 1]": {"Cr": -0.029}, "spins along [−0.09 1 −0.26]": {"Cr": -0.027}}}, "ground_state": {"method": "r²SCAN", "program": "dft", "energy_above_hull_meV_per_atom": 125, "magnetic_order": "antiferromagnetic"}, "notes_on_the_results": {"notes": ["These values may be far off, even in sign, since it is an insulator whose Cr has 2 of one spin's d orbitals, and none of the other's, over 80% full.", "Spin–orbit coupling is added to the collinear state by second variation. In r²SCAN the spin moments within atomic spheres are Cr ±1.59, O3 ±0.05 μB. Without spin–orbit coupling, and on a rough k-mesh, the gap is about 1.0 eV.", "The easiest direction comes out as [0.36 0.11 1]. Spins along [−0.09 1 −0.26] cost 0.0194 meV per magnetic atom more, and along [1 0 −0.29], the hardest, 0.2080. The barrier between the first two is K = 0.0273 MJ/m³. K is less than semilocal functionals usually miss by in an insulator, so which direction is easier isn't settled. The order has less symmetry than the crystal, and this is for the domain whose spins are reversed by the shortest step along [1 −1 0] and kept by that along [110].", "In meV per magnetic atom, the energy along [−0.09 1 −0.26] less that along [0.36 0.11 1] is made of +0.0207 from spin–orbit coupling in second variation and −0.0013 from the dipolar fields between the atoms (without a sample's shape). Half the change in each element's spin–orbit energy is Sr +0.0007, Cr +0.0276, Se +0.0004, O −0.0080. That splits what two elements cause together equally between them, and would add up to the first part if second order were exact.", "Orbital moments are means over a site's atoms, projected on orthogonalised (Löwdin) atomic orbitals, in second variation, and positive where parallel to the atom's spin.", "The dipolar part is summed over the spin density of the run without spin–orbit coupling. It leaves out each atom's field on itself, taking an atom to be all the points that lie nearest to it. With touching spheres as the atoms, it would be +0.0007 meV per magnetic atom, in place of −0.0013.", "In its projected form, r²SCAN sees the spin density only along the direction that is being tested, so a tilt of the spins away from that direction has no exchange field.", "The finest k-mesh has 720 points, with a smearing of 0.05 eV. The directions are compared by their free energies at that smearing. The PAW data and the cutoff, of 594 eV, are the defaults of the DFT code.", "The remaining notes are on the crystal's structure and ground state.", "Without a U, the gap in r²SCAN of a compound with moments on an open d shell can be several times too narrow."]}, "run_times": {"this_property": ["r²SCAN single point (18 atoms, 90 k-points, spin-polarised): 26 s on 8 vCPUs (Intel Xeon).", "NumPy and SciPy, dipolar sum over the spin density: 6 s on 8 vCPUs (Intel Xeon).", "r²SCAN single point with force-theorem magnetic anisotropy, continued from the converged state (18 atoms, 90 k-points, 720-point k-mesh for the non-self-consistent bands, spin-polarised): 9.0 min on 8 vCPUs (Intel Xeon).", "Together these used 76 vCPU-minutes."]}}